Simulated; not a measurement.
{"series": "Ions by the loss of X from BBrX, in the gas", "what_changes": "the ligand X", "about": "These values are gathered from the members' own records, and the series may have further members that aren't given here. A pair of members is compared in the methods that have both. The methods disagree on it if two put it in opposite orders, each by more than any stated margin, and it's otherwise too close to tell if one is within that margin. Signs are counted likewise. A percentage is null where the mean size is within the margin. Agreement between methods doesn't show that they're right.", "quantities": [{"quantity": "the threshold at 0 K of dissociative attachment, with the electron on what is lost, in eV", "methods_and_checks": ["A threshold is the least energy that an electron has to bring for the parts at rest, with no barrier or resonance calculated, and a negative one means that the step gives out energy. Single points in PySCF, in a triple-zeta basis with diffuse functions (quadruple zeta for CCSD(T)), on ωB97X-D3(BJ) structures, with a shared spin–orbit shift and, unless the value is vertical, zero-point energy. A member may never have been made. Each ion has the lowest form that any start reached. Other isomers weren't searched for, and may lie lower. Thresholds of attachment aren't checked against measurements."], "members": [{"member": "e⁻ + BHBr → BBr + H⁻ (X = H)", "ωB97M-V": 1.92, "PBE0-D3(BJ)": 2.36, "r²SCAN-D4": 2.38, "B2GP-PLYP-D3(BJ)": 2.34, "CCSD(T)": 1.94}, {"member": "e⁻ + BMeBr → BBr + CH3⁻ (X = Me)", "ωB97M-V": 2.75, "PBE0-D3(BJ)": 3.19, "r²SCAN-D4": 3.18, "B2GP-PLYP-D3(BJ)": 2.96, "CCSD(T)": 2.65}, {"member": "e⁻ + BFBr → BBr + F⁻ (X = F)", "ωB97M-V": 2.08, "PBE0-D3(BJ)": 2.44, "r²SCAN-D4": 2.56, "B2GP-PLYP-D3(BJ)": 2.22, "CCSD(T)": 2.01}, {"member": "e⁻ + BClBr → BBr + Cl⁻ (X = Cl)", "ωB97M-V": -0.1, "PBE0-D3(BJ)": 0.33, "r²SCAN-D4": 0.4, "B2GP-PLYP-D3(BJ)": 0.11, "CCSD(T)": -0.13}, {"member": "e⁻ + BBr2 → BBr + Br⁻ (X = Br)", "ωB97M-V": -0.61, "PBE0-D3(BJ)": -0.17, "r²SCAN-D4": -0.1, "B2GP-PLYP-D3(BJ)": -0.37, "CCSD(T)": -0.64}, {"member": "e⁻ + BBrI → BBr + I⁻ (X = I)", "ωB97M-V": -1.13, "PBE0-D3(BJ)": -0.65, "r²SCAN-D4": -0.6, "B2GP-PLYP-D3(BJ)": -0.84, "CCSD(T)": -1.13}], "agreement": {"margin": 0.05, "all methods": {"on_each_member's_sign": {"agree": 5, "disagree": 1}, "on_each_pair's_order": {"agree": 14, "disagree": 1}}, "PBE0-D3(BJ) against ωB97M-V": {"on_each_member's_sign": {"agree": 5, "disagree": 1}, "on_each_pair's_order": {"agree": 15, "disagree": 0}, "mean_difference": 0.432, "mean_absolute_difference_as_percent_of_the_mean_size": 30.2, "mean_absolute_difference_in_changes_between_members_as_percent_of_their_mean_size": 2.1}, "r²SCAN-D4 against ωB97M-V": {"on_each_member's_sign": {"agree": 5, "disagree": 1}, "on_each_pair's_order": {"agree": 15, "disagree": 0}, "mean_difference": 0.485, "mean_absolute_difference_as_percent_of_the_mean_size": 33.9, "mean_absolute_difference_in_changes_between_members_as_percent_of_their_mean_size": 2.3}, "B2GP-PLYP-D3(BJ) against ωB97M-V": {"on_each_member's_sign": {"agree": 5, "disagree": 1}, "on_each_pair's_order": {"agree": 14, "disagree": 1}, "mean_difference": 0.252, "mean_absolute_difference_as_percent_of_the_mean_size": 17.6, "mean_absolute_difference_in_changes_between_members_as_percent_of_their_mean_size": 5.7}, "CCSD(T) against ωB97M-V": {"on_each_member's_sign": {"agree": 6, "disagree": 0}, "on_each_pair's_order": {"agree": 15, "disagree": 0}, "mean_difference": -0.035, "mean_absolute_difference_as_percent_of_the_mean_size": 2.9, "mean_absolute_difference_in_changes_between_members_as_percent_of_their_mean_size": 2.7}}}, {"quantity": "the threshold at 0 K of dissociative ionisation, in eV", "methods_and_checks": ["A threshold is the least energy that an electron has to bring for the parts at rest, with no barrier or resonance calculated, and a negative one means that the step gives out energy. Single points in PySCF, in a triple-zeta basis with diffuse functions (quadruple zeta for CCSD(T)), on ωB97X-D3(BJ) structures, with a shared spin–orbit shift and, unless the value is vertical, zero-point energy. A member may never have been made. Each ion has the lowest form that any start reached. Other isomers weren't searched for, and may lie lower. The check that follows covers only the members that are marked as within it. On 16 measured thresholds of dissociative ionisation (of halomethanes, three hydrides and three carbonyls), ωB97M-V is off by a mean of 0.25 eV (2.1%), which passes the limit of 3% that was set beforehand, as do its trends."], "members": [{"member": "e⁻ + BHBr → BBr⁺ + H + 2 e⁻ (X = H)", "ωB97M-V": 12.38, "PBE0-D3(BJ)": 12.4, "r²SCAN-D4": 12.37, "B2GP-PLYP-D3(BJ)": 12.32, "CCSD(T)": 12.38}, {"member": "e⁻ + BMeBr → BBr⁺ + CH3 + 2 e⁻ (X = Me)", "ωB97M-V": 12.49, "PBE0-D3(BJ)": 12.57, "r²SCAN-D4": 12.36, "B2GP-PLYP-D3(BJ)": 12.39, "CCSD(T)": 12.42}, {"member": "e⁻ + BFBr → BBr⁺ + F + 2 e⁻ (X = F)", "ωB97M-V": 15.11, "PBE0-D3(BJ)": 15.12, "r²SCAN-D4": 15.16, "B2GP-PLYP-D3(BJ)": 15.05, "CCSD(T)": 15.07}, {"member": "e⁻ + BClBr → BBr⁺ + Cl + 2 e⁻ (X = Cl)", "ωB97M-V": 13.18, "PBE0-D3(BJ)": 13.31, "r²SCAN-D4": 13.28, "B2GP-PLYP-D3(BJ)": 13.1, "CCSD(T)": 13.11}, {"member": "e⁻ + BBr2 → BBr⁺ + Br + 2 e⁻ (X = Br)", "ωB97M-V": 12.31, "PBE0-D3(BJ)": 12.55, "r²SCAN-D4": 12.53, "B2GP-PLYP-D3(BJ)": 12.34, "CCSD(T)": 12.34}, {"member": "e⁻ + BBrI → BBr⁺ + I + 2 e⁻ (X = I)", "ωB97M-V": 11.49, "PBE0-D3(BJ)": 11.77, "r²SCAN-D4": 11.71, "B2GP-PLYP-D3(BJ)": 11.55, "CCSD(T)": 11.53}], "agreement": {"margin": 0.05, "all methods": {"on_each_member's_sign": {"agree": 6, "disagree": 0}, "on_each_pair's_order": {"agree": 12, "disagree": 2, "too_close_to_tell": 1}}, "PBE0-D3(BJ) against ωB97M-V": {"on_each_member's_sign": {"agree": 6, "disagree": 0}, "on_each_pair's_order": {"agree": 13, "disagree": 1, "too_close_to_tell": 1}, "mean_difference": 0.127, "mean_absolute_difference_as_percent_of_the_mean_size": 1.0, "mean_absolute_difference_in_changes_between_members_as_percent_of_their_mean_size": 9.9}, "r²SCAN-D4 against ωB97M-V": {"on_each_member's_sign": {"agree": 6, "disagree": 0}, "on_each_pair's_order": {"agree": 12, "disagree": 2, "too_close_to_tell": 1}, "mean_difference": 0.075, "mean_absolute_difference_as_percent_of_the_mean_size": 0.9, "mean_absolute_difference_in_changes_between_members_as_percent_of_their_mean_size": 12.0}, "B2GP-PLYP-D3(BJ) against ωB97M-V": {"on_each_member's_sign": {"agree": 6, "disagree": 0}, "on_each_pair's_order": {"agree": 13, "disagree": 0, "too_close_to_tell": 2}, "mean_difference": -0.035, "mean_absolute_difference_as_percent_of_the_mean_size": 0.5, "mean_absolute_difference_in_changes_between_members_as_percent_of_their_mean_size": 5.4}, "CCSD(T) against ωB97M-V": {"on_each_member's_sign": {"agree": 6, "disagree": 0}, "on_each_pair's_order": {"agree": 13, "disagree": 0, "too_close_to_tell": 2}, "mean_difference": -0.0183, "mean_absolute_difference_as_percent_of_the_mean_size": 0.3, "mean_absolute_difference_in_changes_between_members_as_percent_of_their_mean_size": 4.3}}}, {"quantity": "the threshold at 0 K of dissociative attachment, with the electron on what remains, in eV", "methods_and_checks": ["A threshold is the least energy that an electron has to bring for the parts at rest, with no barrier or resonance calculated, and a negative one means that the step gives out energy. Single points in PySCF, in a triple-zeta basis with diffuse functions (quadruple zeta for CCSD(T)), on ωB97X-D3(BJ) structures, with a shared spin–orbit shift and, unless the value is vertical, zero-point energy. A member may never have been made. Each ion has the lowest form that any start reached. Other isomers weren't searched for, and may lie lower. Thresholds of attachment aren't checked against measurements."], "members": [{"member": "e⁻ + BHBr → BBr⁻ + H (X = H)", "ωB97M-V": 2.55, "PBE0-D3(BJ)": 2.57, "r²SCAN-D4": 2.63, "B2GP-PLYP-D3(BJ)": 2.64, "CCSD(T)": 2.5}, {"member": "e⁻ + BMeBr → BBr⁻ + CH3 (X = Me)", "ωB97M-V": 2.66, "PBE0-D3(BJ)": 2.74, "r²SCAN-D4": 2.62, "B2GP-PLYP-D3(BJ)": 2.7, "CCSD(T)": 2.54}, {"member": "e⁻ + BFBr → BBr⁻ + F (X = F)", "ωB97M-V": 5.28, "PBE0-D3(BJ)": 5.3, "r²SCAN-D4": 5.41, "B2GP-PLYP-D3(BJ)": 5.36, "CCSD(T)": 5.19}, {"member": "e⁻ + BClBr → BBr⁻ + Cl (X = Cl)", "ωB97M-V": 3.35, "PBE0-D3(BJ)": 3.48, "r²SCAN-D4": 3.53, "B2GP-PLYP-D3(BJ)": 3.41, "CCSD(T)": 3.23}, {"member": "e⁻ + BBr2 → BBr⁻ + Br (X = Br)", "ωB97M-V": 2.49, "PBE0-D3(BJ)": 2.73, "r²SCAN-D4": 2.79, "B2GP-PLYP-D3(BJ)": 2.65, "CCSD(T)": 2.45}, {"member": "e⁻ + BBrI → BBr⁻ + I (X = I)", "ωB97M-V": 1.66, "PBE0-D3(BJ)": 1.95, "r²SCAN-D4": 1.97, "B2GP-PLYP-D3(BJ)": 1.87, "CCSD(T)": 1.64}], "agreement": {"margin": 0.05, "all methods": {"on_each_member's_sign": {"agree": 6, "disagree": 0}, "on_each_pair's_order": {"agree": 12, "disagree": 2, "too_close_to_tell": 1}}, "PBE0-D3(BJ) against ωB97M-V": {"on_each_member's_sign": {"agree": 6, "disagree": 0}, "on_each_pair's_order": {"agree": 13, "disagree": 1, "too_close_to_tell": 1}, "mean_difference": 0.13, "mean_absolute_difference_as_percent_of_the_mean_size": 4.3, "mean_absolute_difference_in_changes_between_members_as_percent_of_their_mean_size": 9.9}, "r²SCAN-D4 against ωB97M-V": {"on_each_member's_sign": {"agree": 6, "disagree": 0}, "on_each_pair's_order": {"agree": 12, "disagree": 2, "too_close_to_tell": 1}, "mean_difference": 0.16, "mean_absolute_difference_as_percent_of_the_mean_size": 5.8, "mean_absolute_difference_in_changes_between_members_as_percent_of_their_mean_size": 11.8}, "B2GP-PLYP-D3(BJ) against ωB97M-V": {"on_each_member's_sign": {"agree": 6, "disagree": 0}, "on_each_pair's_order": {"agree": 13, "disagree": 0, "too_close_to_tell": 2}, "mean_difference": 0.107, "mean_absolute_difference_as_percent_of_the_mean_size": 3.6, "mean_absolute_difference_in_changes_between_members_as_percent_of_their_mean_size": 5.6}, "CCSD(T) against ωB97M-V": {"on_each_member's_sign": {"agree": 6, "disagree": 0}, "on_each_pair's_order": {"agree": 13, "disagree": 0, "too_close_to_tell": 2}, "mean_difference": -0.0733, "mean_absolute_difference_as_percent_of_the_mean_size": 2.4, "mean_absolute_difference_in_changes_between_members_as_percent_of_their_mean_size": 3.8}}}]}